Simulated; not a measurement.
{"formula": "W2MoSe2S4", "space_group": "P-6m2", "property": "point defect", "of": {"defect": "Mo vacancy"}, "method": {"name": "r²SCAN+rVV10 supercell at one k-point, searched from several starting structures in PBEsol, corrected for its size, and set against HSE06's band edges", "program": "VASP 6.6.1, with our DFT code for the band edges and the permittivity, and pydefect 0.10.1 for the correction"}, "notes": ["Charges from +2 to −4 were calculated, in a supercell of 81 atoms whose images lie 9.6 Å apart. There, at one mean-value k-point, away from Γ, VASP relaxed 35 defect structures with PBEsol, and then, with r²SCAN+rVV10, the best at each charge that the defect held. A relaxation stops, often at its first step in the second functional, once it is predicted to gain under 4 meV more in the first or 8 meV in the second, and that gain is counted. One that runs out of steps may have up to 50 meV left. The size correction (after Kumagai and Oba) uses a static permittivity of 5.1 to 14.0 by axis.", "The remaining notes are on the crystal's structure and ground state.", "The gap in r²SCAN+rVV10 is typically 20 to 30% too narrow, by our tests."], "structure": {"cell": {"a": 3.21, "c": 19.655}, "sites": [["W", "2g", 0, 0, 0.327], ["Mo", "1c", "1/3", "2/3", 0], ["Se", "2g", 0, 0, 0.086], ["S", "2h", "1/3", "2/3", 0.2481], ["S", "2h", "1/3", "2/3", 0.4058]], "relaxed_in": "r²SCAN+rVV10", "starting_structure": "a calculated one from the Alexandria database"}, "values": {"host_band_gap_eV": 1.48, "stable_charges": [0, -1], "transition_levels": [{"charges": "0/-1", "above_valence_band_eV": 0.81, "below_conduction_band_eV": 0.67}], "formation_energy_with_fermi_level_at_valence_band_top_eV": {"+1": 4.01, "0": 3.48, "-1": 4.29}, "formation_energy_with_fermi_level_in_mid_gap_eV": 3.48, "growth_for_these_energies": {"favours_the_defect": "most", "chemical_potentials_from_elements_at_0_K_eV": {"Mo": -2.26}, "in_equilibrium_with": ["the phases into which the crystal would decompose, in its place", "elemental Se", "solid MoSe₂ from the Materials Project"]}, "opposite_growth": {"chemical_potentials_from_elements_at_0_K_eV": {"Mo": -0.23}, "in_equilibrium_with": ["the phases into which the crystal would decompose, in its place", "elemental W", "solid WS₂ from the Materials Project", "solid MoSe₂ from the Materials Project", "solid Mo₃Se₄S₂ from our own calculations"], "adds_to_formation_energy_eV": 2.03}}, "ground_state": {"method": "r²SCAN+rVV10", "program": "our DFT code", "energy_above_hull_meV_per_atom": 20, "magnetic_order": "none"}, "notes_on_the_results": {"notes": ["Aligned by the mean electrostatic potential, HSE06's valence-band top lies 0.23 eV below r²SCAN+rVV10's, and its conduction-band bottom 0.12 eV above r²SCAN+rVV10's, whose gap is 1.13 eV with the supercell's settings. These values leave out spin–orbit coupling, which narrows the ground state's gap by 0.05 eV. Unless it is said below, a deep level stays put while those edges move, so its depth changes by that edge's shift.", "At a charge of −1, with three unpaired electrons and 76% of the atoms' spin on four Mo and three Se, its 6 nearest Se (at first 2.51 Å away) move by up to 0.1 Å outwards and 0.2 Å inwards. At a charge of 0, its 6 nearest Se (at first 2.51 Å away) move by up to 0.1 Å outwards and 0.3 Å inwards.", "These energies put the crystal 20 meV per atom above its competing phases of other formulas, which is within the functional's error, so it is taken as level with them, which narrows the chemical potentials' range or fixes them.", "At a charge of −2 or above, the vacancy's holes can bond the anions around it in many ways. So further starting structures brought those anions together, or moved one towards the empty site. The most promising new structures, if any, were also relaxed in r²SCAN+rVV10, and count where it finds them clearly lower. A still lower one isn't ruled out. The spin isn't settled, since with two unpaired electrons the charge of 0 lies only about 0.04 eV higher than with none; and with one unpaired electron the charge of −1 lies only about 0.01 eV higher than with three. Not every starting structure settled in the search for a distortion that traps a hole at a charge of −2, so a lower state at a charge of −1 may have been missed.", "These further numbers aren't settled. A state at a charge of −2 isn't counted, since a carrier is too loosely held for this method to be trusted on its energy. If it is counted, then by r²SCAN+rVV10's own states, at +1, 0, −1 and −2, (−1/−2) lies 0.12 eV below the conduction-band bottom. A carrier in a wide orbital is counted from its band edge there, and moves with it from r²SCAN to HSE06. The energy of so spread an electron depends on the cell. At its one k-point, the perfect crystal's lowest empty level lies 0.36 eV above the conduction-band bottom.", "At a charge of +1, where it isn't stable, the last carriers may be the band's own, which only so small a cell holds near the defect. Each charge's spin was chosen at a k-point that splits degenerate levels, and in PBEsol unless another came close there, so a higher one may be the true one."], "on_the_method": {"known_error": "This sort of defect wasn't checked systematically, but donors' levels deeper than 0.1 eV were 0.4 eV from measured ones on average, and anion vacancies' 0.6 eV; formation energies were 0.5 eV off for Schottky and Frenkel pairs, nearly all in halides, and a like calculation of neutral oxygen vacancies was 0.8 eV off."}}, "run_times": {"this_property": ["Our DFT code, r²SCAN single point, 2 runs (9 atoms): 16 s (98 k-points) and 18 s (288 k-points) on 4 vCPUs (AMD EPYC).", "Our DFT code, r²SCAN single point with band energies, 3 runs (9 atoms, 98 k-points): from 13 s (bands at 28 k-points) to 22 s (bands at 67 k-points) on 4 vCPUs (AMD EPYC), summing to 48 s.", "Our DFT code, HSE06 single point with band energies (9 atoms, 162 k-points, bands at 1 k-point): 62 s on 16 vCPUs (Intel Xeon).", "Our DFT code, r²SCAN single point with band energies (9 atoms, 162 k-points, bands at 4 k-points): 8 s on 4 vCPUs (Intel Xeon).", "Our DFT code, r²SCAN DFPT Γ-point phonons, permittivity and Born charges with their ground state (9 atoms, 200 k-points, further k-points of its own for the field's response): 52 s on 16 vCPUs (Intel Xeon).", "pydefect, finite-size charge corrections, 30 runs: 2 to 4 s each on 4 vCPUs, summing to 82 s.", "Its runs, timed or not, include those on the perfect crystal, and any on an element, but not those behind its hull of competing phases."]}}